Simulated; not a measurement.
{"formula": "SbSF", "space_group": "Pnma", "property": "electric field gradients and quadrupole couplings", "method": {"name": "r²SCAN+rVV10", "program": "dft", "known_error": "In our tests on 74 crystals, 83 quadrupole couplings of various elements lay typically 10% from the measured ones, and within 25% four times in five, though small ones can be far off."}, "notes": ["The gradients are for atoms at rest. Vzz is the tensor's principal value of largest size. A coupling is the size of eQVzz/h, for the isotope's tabulated quadrupole moment Q (Stone, IAEA, INDC(NDS)-0833, 2021).", "Spin–orbit coupling is left out, which can move the gradients at and beside Sb. In our tests it moved some heavy elements' by next to nothing, and Bi's in Bi₂Se₃ by over half.", "The remaining notes are on the crystal's structure and ground state.", "The gap in r²SCAN+rVV10 is typically 20 to 30% too narrow, by our tests."], "values": {"sites": {"Sb": {"Vzz_1e21_V_per_m2": -28.0, "asymmetry": 0.04, "Vzz_axis": "at 90° to its shortest bond (to F)", "isotope": "121Sb", "quadrupole_coupling_size_MHz": 368, "highest_NQR_line_MHz": 110}, "S": {"Vzz_1e21_V_per_m2": 6.06, "asymmetry": 0.54, "isotope": "33S", "quadrupole_coupling_size_MHz": 10.2, "highest_NQR_line_MHz": 5.33}, "F": {"Vzz_1e21_V_per_m2": -8.27, "asymmetry": 0.69}}}, "structure": {"cell": {"a": 5.779, "b": 3.716, "c": 10.72}, "sites": [["Sb", "4c", 0.148, 0.25, 0.132], ["S", "4c", 0.2527, 0.25, 0.4627], ["F", "4c", 0.008, 0.25, 0.7752]], "relaxed_in": "r²SCAN+rVV10", "starting_structure": "a calculated one from the Open Quantum Materials Database"}, "ground_state": {"method": "r²SCAN+rVV10", "program": "dft", "energy_above_hull_meV_per_atom": 78, "magnetic_order": "none"}, "notes_on_the_results": {"notes": ["Among the atoms of Sb, Vzz lies along 2 different directions.", "By Löwdin's projections, Sb's p orbital along the axis of Vzz holds 0.85 electrons, and the two across it 0.60 each on average. These counts move charge from anions to cations, so they compare only between sites with like neighbours, and to about 0.03 electron. In our tests such counts followed large changes of a gradient, but not always those of about 10%."]}, "run_times": {"this_property": ["r²SCAN+rVV10 single point with electric field gradients (12 atoms, 180 k-points): 14 s on 4 vCPUs (AMD EPYC).", "r²SCAN+rVV10 single point (12 atoms, 180 k-points): 19 s on 4 vCPUs (AMD EPYC).", "Together these used 2.2 vCPU-minutes."]}}